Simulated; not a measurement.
{"subject": "A step of wet etching: the In–O bond of In(OH)₂(H₂O)–OIn(OH)₂(H₂O), attacked in water by water, with 3 further water molecules", "context": "The cluster is a free molecule that stands for one site of In₂O₃, with no lattice to hold it. A metal starts with at most four neighbours here, fewer than it has in many solids, and so may react far more easily than its film. Its levels include its uptake of water, which is taken to be fast, so they aren't like for like with a nonmetal's. It can take up only the case's own few waters, which it shares with any second metal, so it may still have too few. The etchant is met in rinses and every aqueous bath. Clusters and etchants are crossed systematically, so this needn't be a workable etch, and one step's rate isn't a film's etch rate.", "cluster_smiles": "[OH][In]([OH])(<-[OH2])[O:2][In:1]([OH])([OH])<-[OH2]", "etchant_smiles": "[OH2:3]", "numbered_atoms": "1 is the centre, 2 leaves it, and 3 or an atom like it attacks. Protons on N, O, S and halogens are free to move, so the names are of the starting forms.", "total_charge": 0, "method": {"search": "A learned potential (OrbMol-v2), with a correction for the solvent that we fitted to DFT, searched at random for the complexes, intermediates and saddles, with protons passing directly or by way of the other molecules. It kept only paths on which the named etchant breaks the named bond, though a water may bind the centre too, and which leave the cluster's other bonds whole. So an attack by another of the molecules, on another bond or on a capping group may be faster. It also left out structures with a further bridge to a metal, which can be much lower. Most of that search ran on a quicker network that we taught to copy the potential, which then refined the lowest. A second search tried more of the waters on each metal, and other ways of sharing them and their protons, at the minima and saddles of the likelier paths, and a third did so again at those that then seemed to decide the barrier. DFT converged those that seemed clearly lower, and ωB97M-V chose among them. B3LYP-D4 binds each of a metal's ligands about 10 kJ/mol more weakly than ωB97M-V. That, and its liking for H₃O⁺, were then allowed for in choosing those forms, the paths and the side wells. All structures are closed shells, so no path by way of radicals, or of the solid's own electrons and holes, was searched.", "structures_and_vibrations": "B3LYP-D4 in PySCF, in a C-PCM continuum of water with SMD's radii (but at least 2 Å for metals), then converged the lowest candidates, followed each saddle downhill to both its ends by relaxations in short steps, and gave the vibrations, by differences of its forces. Its basis is def2-SVP on H to F, and def2-TZVP on heavier atoms without the main groups' f functions, with diffuse functions on N, chalcogens and halogens. Every structure, vibration and energy here is from DFT or beyond. ", "energies": "Final energies are single points by PySCF, in the def2-TZVPD basis with density fitting, in SMD's continuum of water at 25 °C, with SMD18's radii for Br and I and at least 2 Å for each metal. Elements past Kr have def2's scalar-relativistic core potentials, and there is no other relativity, no spin–orbit coupling and no counterpoise correction. The second continuum is C-PCM, with 1.2 times the van der Waals radii (1.32 Å for H, and at least 2.4 Å for metals) and no surface tensions. The values in a vacuum are on the same structures. There most ions with two or more negative charges don't bind their last electrons, which only the basis holds in. CCSD(T) is a composite estimate of its basis limit in a vacuum, with ωB97M-V's solvation energy added: Hartree–Fock in quadruple zeta, MP2's correlation extrapolated from triple and quadruple zeta (both by PySCF), and Psi4's DLPNO-CCSD(T) less its local MP2 in triple zeta, with its normal cut-offs, but for a tight one on pairs and looser ones on triples. The bases are jun-cc-pV(n+d)Z for H, B to F and Al to Cl, cc-pwCVnZ for the d block, and aug-cc-pwCVnZ less its highest diffuse shell for the heavier p block, with core potentials from Cu on. The d block's outer cores and the heavier p block's d shells are correlated, and other cores are frozen. On 14 small reactions of ours, the local approximation was 0.014 eV (0.6% of their mean size) from canonical CCSD(T) on average, and at most 0.04 eV (3%), and bound every complex a little too weakly.", "charges_and_bond_orders": "Charges, Wiberg's bond orders (both in intrinsic atomic orbitals) and frontier levels are ωB97M-V's in SMD. Atoms are numbered by their lines in that point's own structure, and angles are in degrees.", "free_energies": "A free energy adds to each method's energy the zero-point and thermal terms of a rigid rotor and harmonic oscillator, with Grimme's free-rotor entropy for soft modes, at 1 mol/L. Each state is the lowest arrangement that was found for it, with no symmetry number or entropy of conformers, so values are for one bond. Changes of conformer and of hydrogen bonds, the moves of protons away from an intermediate's centre or within the reactants' and products' complexes, and a metal's uptake of water are all taken to be fast.", "barriers_and_rates": "The barrier is the largest rise in free energy along the path, from the separate reactants, their complex, or any intermediate that is reached before that rise's top. B3LYP-D4, with estimated thermal terms, judges which minima off the path are so reached. But where such a minimum seemed deep enough to raise the barrier, and its way in lay within about 30 kJ/mol of that top, ωB97M-V at 25 °C settles it for all methods. Every method's barrier is along the path that is lowest by ωB97M-V, which needn't be its own lowest. Rates are Eyring's, with no tunnelling or recrossing. The continuum is that of pure water at 25 °C at every temperature, which is a rough stand-in for a hot or concentrated bath, and its own entropy is counted in the energy. Bringing molecules together costs a gas's entropy here, so a barrier from the separate reactants probably grows too fast with temperature, by roughly 15 kJ/mol in 100 K, and these rates give no reliable activation energy."}, "known_errors": "These calculations missed their check against measurements, in every method. On 31 measured rates of molecules in water, ωB97M-V's barriers are 13 kJ/mol (17%) off on average, which is over a hundredfold in rate. It orders 49 of 53 clearly different pairs of molecules' rates rightly, but its differences are about as far off as the measured ones are large. Against 19 etch rates of Si, Ge and their compounds, each taken as one site's barrier, it's 27 kJ/mol (30%) off, and orders only 16 of 21 clear pairs rightly, so it doesn't predict selectivities. Its 22 activation energies are 30 kJ/mol (51%) too low on average. No molecule tested an oxidation, fluoride's attack on Si, or any bond of Si or Ge but Si–O, and nothing tested HfO₂, ZrO₂, a low-k film or any III–V compound but AlN. For metals, ωB97M-V's barriers are 15 kJ/mol (29%) too low on average for eight exchanges on dissolved Al and Ga. Against nine etch rates of metals' oxides they are 44 (54%) too low, and order only 8 of 14 clear pairs rightly. In our own tests, three new searches in place of the one, with an earlier and less thorough way of following them up, moved 102 barriers by 4 kJ/mol (6%) on average, 13 of them by over 10, and by at most 26. Converging and vibrating the structures again in a triple-zeta basis on every atom moved 21 smaller cases' barriers by 1.2 kJ/mol (1.4%) on average, and by at most 4. The forces leave out the grid's response. Adding it, on a finer grid, moved 34 structures' free energies by 0.3 kJ/mol on average (0.4% of a typical barrier), and by at most 3.", "separate_reactants": {"about": "The zero of every level is the cluster alone at 1 mol/L, and the etchant together with its waters at 13.8 mol/L, which is pure water's 55.3 shared among such clusters, each in the continuum. The cluster's form has OH(In) and OH(In)(In) in place of the named form's O(In)(In) and OH₂(In), since none was found that is clearly lower by ωB97M-V. Its metal has taken up no more water there, so the other levels include any that it then binds.", "cluster": {"centre": "In6", "centre's_charge": 1.66, "centre's_neighbours": [{"atoms": "In6–O5", "group": "OH(In), which leaves", "length_ang": 2.16, "bond_order": 0.38, "charge": -0.91, "hydrogen_bonds_accepted": 0}, {"atoms": "In6–O7", "group": "OH", "length_ang": 2.063, "bond_order": 0.56, "charge": -0.96, "hydrogen_bonds_accepted": 1, "angle_from_the_leaving_atom": 94}, {"atoms": "In6–O8", "group": "OH", "length_ang": 2.091, "bond_order": 0.5, "charge": -0.92, "hydrogen_bonds_accepted": 1, "angle_from_the_leaving_atom": 99}, {"atoms": "In6–O9", "group": "OH", "length_ang": 2.041, "bond_order": 0.64, "charge": -0.98, "hydrogen_bonds_accepted": 0, "angle_from_the_leaving_atom": 112}], "highest_filled_eV": -10.6, "lowest_empty_eV": -0.136}, "etchant_with_its_waters": {"molecules": "4 H₂O", "highest_filled_eV": -11.552}}, "mechanism": "hydrolysis, in which the metal's uptake of water isn't counted as a step of its own", "lowest_path_found": [{"point": "the reactants' complex", "molecules": "In₂H₁₄O₁₀ + H₂O", "free_energy_at_25_C_kJ_per_mol": {"ωB97M-V": -50.9, "PBE0-D3(BJ)": -37.4, "r²SCAN-D4": -62.6, "LC-ωPBE-D3(BJ)": -44.6, "ωB97M-V in C-PCM": -73.4}, "energy_without_thermal_terms_by_ωB97M-V_kJ_per_mol": -105.9, "centre": "In6", "centre's_charge": 1.57, "centre's_neighbours": [{"atoms": "In6–O5", "group": "OH(In), which leaves", "length_ang": 2.178, "bond_order": 0.36, "charge": -0.9, "hydrogen_bonds_accepted": 0}, {"atoms": "In6–O7", "group": "OH", "length_ang": 2.091, "bond_order": 0.55, "charge": -1.02, "hydrogen_bonds_accepted": 0, "angle_from_the_leaving_atom": 164}, {"atoms": "In6–O8", "group": "OH₂", "length_ang": 2.349, "bond_order": 0.23, "charge": -0.72, "hydrogen_bonds_accepted": 0, "angle_from_the_leaving_atom": 82}, {"atoms": "In6–O9", "group": "OH₂", "length_ang": 2.263, "bond_order": 0.29, "charge": -0.76, "hydrogen_bonds_accepted": 0, "angle_from_the_leaving_atom": 94}, {"atoms": "In6–O10", "group": "OH₂", "length_ang": 2.26, "bond_order": 0.29, "charge": -0.76, "hydrogen_bonds_accepted": 0, "angle_from_the_leaving_atom": 81}, {"atoms": "In6–O11", "group": "OH", "length_ang": 2.121, "bond_order": 0.47, "charge": -0.95, "hydrogen_bonds_accepted": 1, "angle_from_the_leaving_atom": 91}]}, {"point": "saddle 1", "what": "Between the two ends of its descents, In6–O5 breaks.", "unstable_mode_per_cm": "91i", "that_mode_mostly_changes": ["O5–In6"], "free_energy_at_25_C_kJ_per_mol": {"ωB97M-V": -19.2, "PBE0-D3(BJ)": -12.3, "r²SCAN-D4": -34.3, "LC-ωPBE-D3(BJ)": -15.5, "ωB97M-V in C-PCM": -41.1}, "energy_without_thermal_terms_by_ωB97M-V_kJ_per_mol": -77.9, "centre": "In6", "centre's_charge": 1.58, "centre's_neighbours": [{"atoms": "In6–O5", "group": "OH(In), which leaves", "length_ang": 2.935, "bond_order": 0.09, "charge": -0.91, "hydrogen_bonds_accepted": 1}, {"atoms": "In6–O1", "group": "OH", "length_ang": 2.081, "bond_order": 0.57, "charge": -1.01, "hydrogen_bonds_accepted": 0, "angle_from_the_leaving_atom": 161}, {"atoms": "In6–O7", "group": "OH", "length_ang": 2.105, "bond_order": 0.48, "charge": -0.91, "hydrogen_bonds_accepted": 1, "angle_from_the_leaving_atom": 81}, {"atoms": "In6–O8", "group": "OH₂", "length_ang": 2.258, "bond_order": 0.29, "charge": -0.76, "hydrogen_bonds_accepted": 0, "angle_from_the_leaving_atom": 95}, {"atoms": "In6–O9", "group": "OH₂", "length_ang": 2.309, "bond_order": 0.25, "charge": -0.76, "hydrogen_bonds_accepted": 0, "angle_from_the_leaving_atom": 57}, {"atoms": "In6–O11", "group": "OH", "length_ang": 2.092, "bond_order": 0.51, "charge": -0.93, "hydrogen_bonds_accepted": 1, "angle_from_the_leaving_atom": 75}]}, {"point": "the products' complex", "molecules": "2 InH₇O₅ + H₂O", "free_energy_at_25_C_kJ_per_mol": {"ωB97M-V": -23.3, "PBE0-D3(BJ)": -20.9, "r²SCAN-D4": -39.7, "LC-ωPBE-D3(BJ)": -23.1, "ωB97M-V in C-PCM": -40.6}, "energy_without_thermal_terms_by_ωB97M-V_kJ_per_mol": -79.9, "centre": "In6", "centre's_charge": 1.6, "centre's_neighbours": [{"atoms": "In6–O5", "group": "OH(In), which leaves", "length_ang": 3.707, "bond_order": 0, "charge": -0.91, "hydrogen_bonds_accepted": 1}, {"atoms": "In6–O1", "group": "OH", "length_ang": 2.068, "bond_order": 0.59, "charge": -1.0, "hydrogen_bonds_accepted": 0}, {"atoms": "In6–O7", "group": "OH", "length_ang": 2.106, "bond_order": 0.48, "charge": -0.92, "hydrogen_bonds_accepted": 1}, {"atoms": "In6–O8", "group": "OH₂", "length_ang": 2.258, "bond_order": 0.28, "charge": -0.77, "hydrogen_bonds_accepted": 0}, {"atoms": "In6–O9", "group": "OH₂", "length_ang": 2.266, "bond_order": 0.28, "charge": -0.77, "hydrogen_bonds_accepted": 0}, {"atoms": "In6–O11", "group": "OH", "length_ang": 2.095, "bond_order": 0.5, "charge": -0.93, "hydrogen_bonds_accepted": 1}]}], "barrier": {"at_25_C_kJ_per_mol": {"ωB97M-V": 31.7, "PBE0-D3(BJ)": 25.1, "r²SCAN-D4": 28.3, "LC-ωPBE-D3(BJ)": 29.1, "ωB97M-V in C-PCM": 32.8}, "range_over_the_methods_kJ_per_mol": 7.7, "that_range_as_percent_of_ωB97M-V's_barrier": 24, "by_ωB97M-V_it_runs": "from the reactants' complex to saddle 1", "its_parts_by_ωB97M-V_kJ_per_mol": {"energy_in_a_vacuum": 21.1, "the_continuum": 6.9, "zero_point_energy": 0.3, "thermal_enthalpy": -3.6, "minus_T_times_entropy": 7.0}, "the_same_rise_by_the_structures'_B3LYP-D4_kJ_per_mol": 27.5}, "rates": [{"celsius": 25, "barrier_by_ωB97M-V_kJ_per_mol": 31.7, "log10_of_the_rate_per_second_in_pure_water": {"ωB97M-V": 7.2, "PBE0-D3(BJ)": 8.4, "r²SCAN-D4": 7.8, "LC-ωPBE-D3(BJ)": 7.7, "ωB97M-V in C-PCM": 7.0}}, {"celsius": 80, "barrier_by_ωB97M-V_kJ_per_mol": 32.9, "log10_of_the_rate_per_second_in_pure_water": {"ωB97M-V": 8.0, "PBE0-D3(BJ)": 9.0, "r²SCAN-D4": 8.5, "LC-ωPBE-D3(BJ)": 8.4, "ωB97M-V in C-PCM": 7.9}}, {"celsius": 160, "barrier_by_ωB97M-V_kJ_per_mol": 34.9, "log10_of_the_rate_per_second_in_pure_water": {"ωB97M-V": 8.7, "PBE0-D3(BJ)": 9.6, "r²SCAN-D4": 9.2, "LC-ωPBE-D3(BJ)": 9.1, "ωB97M-V in C-PCM": 8.7}}], "net_reaction": {"about": "That bond's reaction with the neutral reagent, between separate molecules in the continuum with no explicit water, each at 1 mol/L but for water, which is pure. The form of [OH][In]([OH])(<-[OH2])[O][In]([OH])([OH])<-[OH2] that is used has OH(In) and OH(In)(In) in place of the named form's O(In)(In) and OH₂(In), since none was found that is clearly lower by ωB97M-V. Against eight measured equilibria, ωB97M-V's net reactions are 28 kJ/mol (109%) too favourable for the four in which HF replaces a borate's OH, and 6 (47%) off on average for the rest.", "smiles": "O + [OH][In]([OH])(<-[OH2])[O][In]([OH])([OH])<-[OH2] >> [OH][In]([OH])([OH])<-[OH2] + [OH][In]([OH])([OH])<-[OH2]", "free_energy_at_25_C_kJ_per_mol": {"ωB97M-V": 30.0, "PBE0-D3(BJ)": 34.8, "r²SCAN-D4": 37.1, "LC-ωPBE-D3(BJ)": 31.7, "CCSD(T)": 29.2, "ωB97M-V in C-PCM": 39.4}, "energy_without_thermal_terms_by_ωB97M-V_kJ_per_mol": 70.7}, "starts_in_the_search": 12334, "series": ["M(OH)₂(H₂O)–OM(OH)₂(H₂O), in which what changes is the element M", "In(OH)₂(H₂O) bound to a metal through O, in which what changes is the group that leaves", "In(OH)₂(H₂O)–OIn(OH)₂(H₂O) with each etchant"], "structures_ang": {"the separate cluster": ["O 0.322 1.838 3.271", "In 0.537 1.237 1.348", "O 1.541 2.060 -0.217", "O 1.267 -0.824 1.585", "O -1.245 0.577 0.370", "In -0.916 -0.709 -1.333", "O 0.227 0.681 -2.341", "O 0.391 -2.078 -0.445", "O -2.656 -1.521 -2.023", "H 0.375 2.805 3.319", "H 1.168 1.620 -1.017", "H 0.954 -1.406 0.780", "H 2.234 -0.898 1.639", "H 0.788 0.245 -3.000", "H -0.058 -2.907 -0.220", "H -1.901 0.219 0.989", "H -3.028 -0.939 -2.705"], "the reactants' complex": ["O -0.262 -2.496 -1.572", "In 1.223 -1.778 -0.210", "O 2.912 -2.751 -0.899", "O 0.092 -2.201 1.511", "O 0.703 0.204 -0.836", "In -1.232 1.077 -0.348", "O -3.210 1.750 -0.415", "O -0.792 2.350 -2.273", "O -1.567 -0.253 1.451", "O -1.937 -0.595 -1.695", "O -0.323 2.499 0.936", "O 2.713 -0.720 1.232", "O 1.471 1.288 2.417", "H -0.638 -3.332 -1.258", "H 2.655 -3.327 -1.635", "H 0.641 -2.144 2.308", "H -1.585 2.504 -2.813", "H -3.294 2.526 0.159", "H -0.156 1.918 -2.867", "H -0.922 -1.053 1.520", "H -2.463 -0.624 1.462", "H -2.824 -0.905 -1.456", "H -1.308 -1.421 -1.649", "H 1.385 0.827 -0.541", "H 2.278 0.076 1.667", "H 0.075 3.210 0.412", "H 3.499 -0.380 0.775", "H 2.059 1.966 2.781", "H 0.806 1.785 1.836"], "saddle 1": ["O -1.577 2.720 -2.616", "In -0.064 -1.390 1.514", "O -2.144 -0.593 1.874", "O -0.830 -2.282 -0.215", "O 0.547 0.598 1.315", "In -0.725 1.482 -1.178", "O -2.458 0.932 -0.116", "O -0.782 -0.574 -2.110", "O -0.344 2.897 0.607", "O 2.021 -2.091 0.865", "O 1.325 1.489 -1.595", "O 2.502 -0.853 -1.404", "O 0.152 -2.421 3.283", "H -2.201 -0.058 2.682", "H -2.317 0.056 1.079", "H -0.290 -3.048 -0.463", "H -0.790 -1.294 -1.369", "H -3.076 0.494 -0.721", "H 0.018 -0.744 -2.633", "H -0.002 2.121 1.152", "H -1.168 3.190 1.028", "H 2.711 -1.876 1.512", "H 2.272 -1.610 0.015", "H 1.479 0.622 1.049", "H 3.434 -0.722 -1.630", "H 1.769 2.169 -1.067", "H 2.077 0.062 -1.457", "H -0.653 -2.319 3.814", "H -0.886 3.042 -3.214"], "the products' complex": ["O -1.634 2.862 -2.694", "In 0.037 -1.256 1.571", "O -2.035 -0.418 1.818", "O -0.652 -2.088 -0.220", "O 0.792 0.672 1.866", "In -0.890 1.494 -1.333", "O -2.603 0.928 -0.248", "O -1.002 -0.574 -2.232", "O -0.334 2.560 0.588", "O 2.125 -1.991 0.973", "O 1.177 1.297 -1.615", "O 2.494 -0.954 -1.405", "O 0.053 -2.478 3.237", "H -2.108 0.180 2.578", "H -2.294 0.143 0.980", "H -0.080 -2.828 -0.475", "H -0.845 -1.226 -1.441", "H -3.192 0.398 -0.806", "H -0.274 -0.732 -2.854", "H 0.128 1.826 1.155", "H -1.114 2.839 1.093", "H 2.821 -1.702 1.584", "H 2.350 -1.588 0.075", "H 1.742 0.691 1.675", "H 3.407 -0.763 -1.664", "H 1.643 2.016 -1.163", "H 1.999 -0.075 -1.475", "H -0.801 -2.412 3.690", "H -0.912 3.179 -3.257"]}, "run_times": ["search by a learned potential (OrbMol-v2) plus a model of solvation (29 atoms): 750 s on 32 vCPUs (AMD EPYC).", "convergence of saddles, with the descents to their ends, by B3LYP-D4 in C-PCM water, in PySCF, 2 runs (29 atoms): 450 to 835 s each on 16 vCPUs (AMD EPYC).", "relaxation of the lowest candidates by B3LYP-D4 in C-PCM water, in PySCF, 5 runs (29 atoms): 164 to 833 s each on 16 vCPUs (AMD EPYC, Intel Xeon).", "search by a learned potential (OrbMol-v2) plus a model of solvation, 7 runs (12 to 29 atoms): 74 to 1,042 s each on 16 vCPUs (AMD EPYC, Intel Xeon).", "vibrations by B3LYP-D4 in C-PCM water, in PySCF, 4 runs (29 atoms): 839 to 1,265 s each on 32 vCPUs (AMD EPYC, Intel Xeon).", "def2-TZVPD single points in PySCF, in four functionals in SMD water, and in ωB97M-V also in C-PCM and a vacuum, 7 runs (29 atoms): 740 to 906 s each on 8 vCPUs (AMD EPYC, Intel Xeon).", "relaxation of the lowest candidates by B3LYP-D4 in C-PCM water, in PySCF, 2 runs (17 atoms): 216 to 218 s each on 8 vCPUs (AMD EPYC, Intel Xeon).", "vibrations by B3LYP-D4 in C-PCM water, in PySCF, 2 runs (17 atoms): 328 to 355 s each on 16 vCPUs (AMD EPYC).", "def2-TZVPD single points in PySCF, in four functionals in SMD water, and in ωB97M-V also in C-PCM and a vacuum, 5 runs (3 to 17 atoms): 18 to 475 s each on 4 vCPUs (AMD EPYC).", "relaxation of the lowest candidates by B3LYP-D4 in C-PCM water, in PySCF, 3 runs (3 to 12 atoms): 17 to 154 s each on 4 vCPUs (AMD EPYC, Intel Xeon).", "vibrations by B3LYP-D4 in C-PCM water, in PySCF, 3 runs (3 to 12 atoms): 7 to 235 s each on 4 vCPUs (AMD EPYC, Intel Xeon).", "search by a learned potential (OrbMol-v2) plus a model of solvation, 2 runs (3 to 10 atoms): 10 to 211 s each on 4 vCPUs (AMD EPYC)."]}